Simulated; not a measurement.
{"series": "dissociative adsorption, as the face changes (reaction: B(CH₃)₃(g) → B(CH₃)₂* + CH₃*; crystal: 4H-SiC; cover of the other sites: H; site: an atom of a step's edge and a top atom bonded to it)", "what_changes": "the face", "about": "These values are gathered from the members' own records, and the series may have further members that aren't given here. A pair of members is compared in the methods that have both. The methods disagree on it if two put it in opposite orders, each by more than any stated margin, and it's otherwise too close to tell if one is within that margin. Signs are counted likewise. A percentage is null where the mean size is within the margin. Agreement between methods doesn't show that they're right.", "quantities": [{"quantity": "the adsorption energy, in eV", "methods_and_checks": ["Plane-wave PAW DFT on slabs in the DFT code, with no zero-point terms. A learned potential proposed the structures, r²SCAN+rVV10 converged them, and any other method is a single point on those. This sort of step missed our check against measurements. Against 3 measured activation energies of hydrides' and HCl's sticking on Si(001) and Ge(001), with zero-point terms added and the lowest of our mechanisms for each, r²SCAN+rVV10 was off by 0.33 eV on average (98% of their mean size), and too low in each. On the same structures the error was 0.26 eV (77%) in HSE06-D3(BJ), 0.21 eV (62%) in rev-vdW-DF2, 0.19 eV (57%) in RPBE. An apparent activation energy of sticking is only a rough measure of the saddle's energy from the gas. RPBE has no dispersion term, so can put a state that dispersion binds, as it does a large adsorbed molecule, far too high. The methods' agreement is therefore also counted without it."], "members": [{"member": "(000-1) with bilayer steps, at an atom of a step's edge and a top atom bonded to it (bare Si and bare C)", "r²SCAN+rVV10": -0.95, "HSE06-D3(BJ)": -1.09, "rev-vdW-DF2": -0.97, "RPBE": 0.02, "ωB97M-V": -1.07}, {"member": "(0001) with bilayer steps, at an atom of a step's edge and a top atom bonded to it (bare C and bare Si)", "r²SCAN+rVV10": -0.49, "HSE06-D3(BJ)": -0.57, "rev-vdW-DF2": -0.45, "RPBE": 0.28, "ωB97M-V": -0.61}], "agreement": {"margin": 0.03, "all methods but RPBE": {"on_each_member's_sign": {"agree": 2, "disagree": 0}, "on_each_pair's_order": {"agree": 1, "disagree": 0}}, "all methods": {"on_each_member's_sign": {"agree": 0, "disagree": 1, "too_close_to_tell": 1}, "on_each_pair's_order": {"agree": 1, "disagree": 0}}, "HSE06-D3(BJ) against r²SCAN+rVV10": {"on_each_member's_sign": {"agree": 2, "disagree": 0}, "on_each_pair's_order": {"agree": 1, "disagree": 0}, "mean_difference": -0.11, "mean_absolute_difference_as_percent_of_the_mean_size": 15.3, "mean_absolute_difference_in_changes_between_members_as_percent_of_their_mean_size": 13.0}, "rev-vdW-DF2 against r²SCAN+rVV10": {"on_each_member's_sign": {"agree": 2, "disagree": 0}, "on_each_pair's_order": {"agree": 1, "disagree": 0}, "mean_difference": 0.01, "mean_absolute_difference_as_percent_of_the_mean_size": 4.2, "mean_absolute_difference_in_changes_between_members_as_percent_of_their_mean_size": 13.0}, "ωB97M-V against r²SCAN+rVV10": {"on_each_member's_sign": {"agree": 2, "disagree": 0}, "on_each_pair's_order": {"agree": 1, "disagree": 0}, "mean_difference": -0.12, "mean_absolute_difference_as_percent_of_the_mean_size": 16.7, "mean_absolute_difference_in_changes_between_members_as_percent_of_their_mean_size": 0.0}, "RPBE against r²SCAN+rVV10": {"on_each_member's_sign": {"agree": 0, "disagree": 1, "too_close_to_tell": 1}, "on_each_pair's_order": {"agree": 1, "disagree": 0}, "mean_difference": 0.87, "mean_absolute_difference_as_percent_of_the_mean_size": 120.8, "mean_absolute_difference_in_changes_between_members_as_percent_of_their_mean_size": 43.5}}}, {"quantity": "the reaction energy, in eV", "methods_and_checks": ["Plane-wave PAW DFT on slabs in the DFT code, with no zero-point terms. A learned potential proposed the structures, r²SCAN+rVV10 converged them, and any other method is a single point on those. This sort of step missed our check against measurements. Against 3 measured activation energies of hydrides' and HCl's sticking on Si(001) and Ge(001), with zero-point terms added and the lowest of our mechanisms for each, r²SCAN+rVV10 was off by 0.33 eV on average (98% of their mean size), and too low in each. On the same structures the error was 0.26 eV (77%) in HSE06-D3(BJ), 0.21 eV (62%) in rev-vdW-DF2, 0.19 eV (57%) in RPBE. An apparent activation energy of sticking is only a rough measure of the saddle's energy from the gas. RPBE has no dispersion term, so can put a state that dispersion binds, as it does a large adsorbed molecule, far too high. The methods' agreement is therefore also counted without it."], "members": [{"member": "(000-1) with bilayer steps, at an atom of a step's edge and a top atom bonded to it (bare Si and bare C)", "r²SCAN+rVV10": -2.86, "HSE06-D3(BJ)": -3.02, "rev-vdW-DF2": -2.71, "RPBE": -1.59, "ωB97M-V": -3.07}, {"member": "(0001) with bilayer steps, at an atom of a step's edge and a top atom bonded to it (bare C and bare Si)", "r²SCAN+rVV10": -2.49, "HSE06-D3(BJ)": -2.66, "rev-vdW-DF2": -2.33, "RPBE": -1.14, "ωB97M-V": -2.69}], "agreement": {"margin": 0.03, "all methods but RPBE": {"on_each_member's_sign": {"agree": 2, "disagree": 0}, "on_each_pair's_order": {"agree": 1, "disagree": 0}}, "all methods": {"on_each_member's_sign": {"agree": 2, "disagree": 0}, "on_each_pair's_order": {"agree": 1, "disagree": 0}}, "HSE06-D3(BJ) against r²SCAN+rVV10": {"on_each_member's_sign": {"agree": 2, "disagree": 0}, "on_each_pair's_order": {"agree": 1, "disagree": 0}, "mean_difference": -0.165, "mean_absolute_difference_as_percent_of_the_mean_size": 6.2, "mean_absolute_difference_in_changes_between_members_as_percent_of_their_mean_size": 2.7}, "rev-vdW-DF2 against r²SCAN+rVV10": {"on_each_member's_sign": {"agree": 2, "disagree": 0}, "on_each_pair's_order": {"agree": 1, "disagree": 0}, "mean_difference": 0.155, "mean_absolute_difference_as_percent_of_the_mean_size": 5.8, "mean_absolute_difference_in_changes_between_members_as_percent_of_their_mean_size": 2.7}, "ωB97M-V against r²SCAN+rVV10": {"on_each_member's_sign": {"agree": 2, "disagree": 0}, "on_each_pair's_order": {"agree": 1, "disagree": 0}, "mean_difference": -0.205, "mean_absolute_difference_as_percent_of_the_mean_size": 7.7, "mean_absolute_difference_in_changes_between_members_as_percent_of_their_mean_size": 2.7}, "RPBE against r²SCAN+rVV10": {"on_each_member's_sign": {"agree": 2, "disagree": 0}, "on_each_pair's_order": {"agree": 1, "disagree": 0}, "mean_difference": 1.31, "mean_absolute_difference_as_percent_of_the_mean_size": 49.0, "mean_absolute_difference_in_changes_between_members_as_percent_of_their_mean_size": 21.6}}}]}